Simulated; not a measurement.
{"formula": "TiAg3Zn4", "space_group": "P4/mmm", "property": "orbital make-up of the electronic states", "method": {"name": "r²SCAN, with Löwdin's projections of the states", "program": "our DFT code", "known_error": "In our tests on 61 crystals, our DFT code and VASP agreed within 0.05 eV on a centre and 1 point on a share nine times in ten, but another choice of orbitals often changes a share by 10 to 60% of itself, and typically moves a centre by 0.1 eV, or by 0.3 for an early metal's d and 0.7 for a metal's p."}, "notes": ["Our DFT code projects the states on free atoms' orbitals, made orthogonal by Löwdin's method, and our own script averages over energy, so counts and shares are approximate.", "A shell's centre is the mean energy of the middle 80% of its filled states, over all its element's atoms, and its marks are the means around their 10% and 90% points. Its count includes its share of the bonds, so a formally empty shell has one too.", "In our tests against measurement (in arXiv:1505.05245 and arXiv:2007.11150), r²SCAN put the d states of Zn and Cd 1.6 to 3.2 eV too high.", "Energies are from the Fermi level, and states are counted down to −12 eV, or −17 for Ti 3d and Zn 3d. A shell may have gaps between its marks, so its centre is a mean and needn't be a level. Weight in a distant band can pull a mark far out, and the centre too.", "Densities of states are of both spins, and are converged to about 5%, except beside narrow peaks and in dips. Those at the Fermi level are averaged over about 0.1 eV, so beside a steep edge they take in its tail.", "The remaining notes are on the crystal's structure and ground state.", "r²SCAN can give a metal moments that are too large, or that the real one lacks, and can choose the wrong order."], "caution": "Some of these results are doubtful; see the notes after them.", "values": {"filled_shells": {"Ti 3d": {"electrons_per_atom": 3.2, "centre_eV": -1.55, "lower_mark_eV": -4.2, "upper_mark_eV": -0.3}, "Ag 4d": {"electrons_per_atom": 9.9, "centre_eV": -5.33, "lower_mark_eV": -6.9, "upper_mark_eV": -4.3}, "Zn 3d": {"electrons_per_atom": 10.0, "centre_eV": -7.65, "lower_mark_eV": -8.1, "upper_mark_eV": -6.9}}, "states_at_the_fermi_level_per_eV_per_atom": 0.32, "mean_states_per_eV_per_atom_in_ranges_from_the_fermi_level": {"−1.5 to 0 eV": 0.41, "−0.3 to 0 eV": 0.34, "0 to 0.3 eV": 0.29, "0 to 1.5 eV": 0.35}, "shares_at_the_fermi_level_percent": {"Ti 3d": 37, "Ag 4d": 4, "Zn 3d": 1, "the rest": 58}, "states_at_the_fermi_level_per_eV_per_atom_of_its_element": {"Ti 3d": 0.94, "Ag 4d": 0.035, "Zn 3d": 0.008}}, "structure": {"cell": {"a": 2.891, "c": 14.856}, "sites": [["Ti", "1a", 0, 0, 0], ["Ag", "1b", 0, 0, 0.5], ["Ag", "2g", 0, 0, 0.25], ["Zn", "2h", 0.5, 0.5, 0.1259], ["Zn", "2h", 0.5, 0.5, 0.3741]], "relaxed_in": "r²SCAN", "starting_structure": "a calculated one from the Alexandria database"}, "ground_state": {"method": "r²SCAN", "program": "our DFT code", "energy_above_hull_meV_per_atom": 43, "magnetic_order": "antiferromagnetic", "kind_of_order_is_decided_in_this_method": false}, "notes_on_the_results": {"notes": ["Within 1.5 eV of the Fermi level the density of states, per eV and atom and averaged over about 0.1 eV, is highest (0.52) at −1.40 eV. Within 1.5 eV of the Fermi level it is lowest (0.27) at +1.15 eV.", "The rest of the states lies in shells that aren't named, such as most elements' outer s, or in no orbital, as between the atoms. At the Fermi level it is so large that the named shells are a poor description. Most metals' empty p shells aren't projected on, so their neighbours' counts and shares take in part of that weight.", "The remaining notes are on the crystal's structure and ground state.", "The magnetic order is undecided, since the lowest states are too close to rank with confidence."]}, "run_times": {"this_property": ["Our DFT code, r²SCAN single point with density of states, 2 runs (16 atoms, 432 k-points, 1,587-point k-mesh for the density of states, spin-polarised): 92 s to 3.2 min each on 16 vCPUs (AMD EPYC)."]}}